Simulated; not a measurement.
{"formula": "KCdUCl6", "space_group": "P-31c", "property": "orbital make-up of the electronic states", "method": {"name": "r²SCAN+U (U = 1 eV on uranium), with Löwdin's projections of the states", "program": "dft", "known_error": "We haven't tested it with a U on an f shell, and without a U another choice of orbitals often changes a share by 10 to 60% of itself, and typically moves a centre by 0.1 eV, or by 0.3 for an early metal's d and 0.7 for a metal's p."}, "notes": ["The DFT code projects the states on free atoms' orbitals, made orthogonal by Löwdin's method, and our own script averages over energy, so counts and shares are approximate.", "A shell's centre is the mean energy of the middle 80% of its filled states, over all its element's atoms, and its marks are the means around their 10% and 90% points. Its count includes its share of the bonds, so a formally empty shell has one too.", "In our tests against measurement (in arXiv:1505.05245 and arXiv:2007.11150), r²SCAN put the d states of Zn and Cd 1.6 to 3.2 eV too high.", "Energies are from the valence-band top, and states are counted down to −12 eV, or −17 for K 3p, Cd 4d, U 6d and Cl 3p. A shell may have gaps between its marks, so its centre is a mean and needn't be a level. Weight in a distant band can pull a mark far out, and the centre too.", "The U lowers the filled states of the shell that it acts on and raises the empty ones, so these figures depend on its size.", "In reality the 5f states of U are much changed by spin–orbit coupling and by correlation, which are left out, so their figures are only a rough guide.", "The shares of the highest filled and the lowest empty state are means over any states that are degenerate with them. Those within 0.3 eV can differ, since a flatter band nearby can outweigh that state.", "The d shell of U is wide enough to take in part of the neighbours' states, so its weight in the filled states can be too high.", "The remaining notes are on the crystal's structure and ground state.", "The ground state's moments on uranium are the spins alone, without the orbital moments that spin–orbit coupling brings. The real moments on uranium, and their order, may be quite different, or they may vanish.", "In our tests on UO₂, CeO₂ and CeF₃, the gap in r²SCAN+U was about 1 to 3 eV too narrow (against the measured gaps in Chen and Kaltsoyannis, J. Phys. Chem. C 126, 11426, 2022; Lukens et al., Chemical Science, 2023; and Itoh et al., Journal of Luminescence, 2009).", "With spin–orbit coupling a gap in r²SCAN+U is usually too narrow, so it needn't be nearer the real one than the gap without.", "r²SCAN+U can choose the wrong magnetic order, or give one to a crystal that really has none."], "caution": "Some of these results are doubtful; see the notes after them.", "values": {"filled_shells": {"K 3p": {"electrons_per_atom": 6.0, "centre_eV": -14.06, "lower_mark_eV": -14.1, "upper_mark_eV": -14.0}, "Cd 4d": {"electrons_per_atom": 10.0, "centre_eV": -9.21, "lower_mark_eV": -9.3, "upper_mark_eV": -8.8}, "U 6d": {"electrons_per_atom": 1.6, "centre_eV": null, "lower_mark_eV": null, "upper_mark_eV": -3.8}, "U 5f": {"electrons_per_atom": 3.2, "centre_eV": -0.07, "lower_mark_eV": -2.1, "upper_mark_eV": 0.0}, "Cl 3p": {"electrons_per_atom": 5.5, "centre_eV": -4.02, "lower_mark_eV": -5.2, "upper_mark_eV": -3.3}}, "shares_within_0.3_eV_of_the_valence_band_top_percent": {"U 5f": 96, "Cl 3p": 3, "the rest": 1}, "shares_within_0.3_eV_of_the_conduction_band_bottom_percent": {"U 6d": 20, "Cl 3p": 11, "U 5f": 3, "the rest": 66}, "shares_of_the_highest_filled_state_percent": {"U 5f": 95, "Cl 3p": 4}, "shares_of_the_lowest_empty_state_percent": {"U 6d": 13, "Cl 3p": 9, "U 5f": 1, "the rest": 77}, "other_spins_edge_below_the_valence_band_top_eV": 3.17, "other_spins_edge_above_the_conduction_band_bottom_eV": 0.08, "top_and_bottom_have_opposite_spins": false}, "structure": {"cell": {"a": 7.041, "c": 13.439}, "sites": [["K", "2b", 0, 0, 0], ["Cd", "2c", "1/3", "2/3", 0.25], ["U", "2d", "2/3", "1/3", 0.25], ["Cl", "12i", 0.0144, 0.3725, 0.1363]], "relaxed_in": "r²SCAN+U (U = 1 eV on uranium)", "starting_structure": "a calculated one from the Alexandria database"}, "ground_state": {"method": "r²SCAN+U", "program": "dft", "energy_above_hull_meV_per_atom": 42, "magnetic_order": "ferromagnetic", "kind_of_order_is_decided_in_this_method": false}, "notes_on_the_results": {"notes": ["Part of U 6d lies far down, among the s bands, which pull its lower mark down to −16.3 eV, and can pull its centre too, which comes out at −6.78 eV, so neither is given as a value.", "The highest energy at which K 3p holds most of the states is −14.01 eV, and the next band begins 4.70 eV above that.", "The rest of the states lies in shells that aren't named, such as most elements' outer s, or in no orbital, as between the atoms. At the conduction-band bottom it is so large that the named shells are a poor description. Most metals' empty p shells aren't projected on, so their neighbours' counts and shares take in part of that weight.", "The remaining notes are on the crystal's structure and ground state.", "The magnetic order is undecided, since the lowest states are too close to rank with confidence. The spins lie 7.0 Å or more apart and hardly couple, so they would be paramagnetic at all but the lowest temperatures.", "The electrons with a U may settle in several states, and this is the lowest that a search found in this cell."]}, "run_times": {"this_property": ["r²SCAN+U single point with density of states (18 atoms, 48 k-points, 405-point k-mesh for the density of states, spin-polarised): 83 s on 16 vCPUs (Intel Xeon)."]}}